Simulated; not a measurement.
{"material": "amorphous SiO₂/largely crystalline HfO₂ with an oxide layer of 75% Mg and 25% Ba", "family": "dipole layers between amorphous silica and largely crystalline hafnia", "design": {"dopant": "Mg", "codopant": "Ba", "share": 25}, "added_cations_1e14_per_cm2": {"Ba": 1.81, "Mg": 5.44}, "method": "Learned potentials made this structure. NEP89 quenched the two films, and PET-MAD relaxed them, and then, with every mass set to 25 u, melted the middle of the stack at 5000 K, held it at 3200 K for 4.5 ps, cooled it to 1400 K in 9 ps and then to 100 K, and relaxed it. r²SCAN at 500 eV (PAW, Γ point, dipole correction) then relaxed it for up to 12 steps, towards 0.12 eV/Å. Atoms tagged 0 stayed where the potentials put them, and those tagged 2 moved as one body. The undoped stacks' and crystalline oxides' values were calculated beforehand in the DFT code, with the same PAW files. A threshold shift is the vacuum step of a blank, which is the same stack with a layer of HfO₂, less this stack's.", "check_against_measurements": "This method missed its check: for six elements, differences between mean shifts were 0.32 V off, where 0.25 was allowed and predicting no change gives 0.44. That supports a large change's direction, and not its size. The other quantities are unchecked. No measured shift was compared for Ba.", "limits": "There is no silicon channel, gate metal or fixed charge, and the layer was put at the interface by hand. The potentials have no explicit long-range electrostatics. PET-MAD's energies favour large dipoles more than r²SCAN's do, so it probably exaggerates differences between layers. The slab's free faces can set its gap. The melt's height is fixed by an assumed volume for each oxide, which the added thickness mostly repeats.", "note": "This is one small glass. Its step scatters from glass to glass by 0.6 to 1.2 V, depending on the layer, so only the mean of many is a prediction. A state's shares are as the DFT code divides it among the atoms, and another division would give other shares.", "zero_of_the_shifts": "The blank only adds HfO₂ to HfO₂, which should shift nothing, yet its vacuum step lies 0.26 ± 0.05 V from that of the stack with no layer, for an unknown cause. So the zero of these shifts is unsure by about that much, and those from the blank were mostly more negative than the measured ones.", "threshold_shift_of_all_cells_V": {"mean": -0.705, "standard_error": 0.079, "cells": 128, "mean_from_the_stack_with_no_layer": -0.441}, "r2SCAN": {"vacuum_step_hafnia_less_silica_eV": 0.016, "slab_gap_eV": 3.093, "highest_filled_state_shares": {"O": 0.94, "Si": 0.0, "Hf": 0.06, "Ba": 0.0, "Mg": 0.0}, "lowest_empty_state_shares": {"O": 0.54, "Si": 0.15, "Hf": 0.19, "Ba": 0.01, "Mg": 0.1}, "threshold_shift_V": -1.874, "largest_force_left_eV_per_angstrom": 0.205, "dopants": {"Ba": {"effective_coordination_number": 6.37, "oxygen_bond_angstrom": 2.815, "share_of_its_oxygens_on_Si": 0.38, "share_of_its_oxygens_on_Hf": 0.92}, "Mg": {"effective_coordination_number": 4.2, "oxygen_bond_angstrom": 2.009, "share_of_its_oxygens_on_Si": 0.6, "share_of_its_oxygens_on_Hf": 0.6}}, "Si_O_Si_bridges": 40, "oxygens_on_one_Si": 16, "O_O_bonds": 0}, "structure_from_the_learned_potentials": {"cell_angstrom": [10.5, 10.5, 29.0], "elements": "O O Si O Si O O O O O Si Si O O O O O O O Si O O Si O O O O O Si O O O O Si O Si O Si O O Si O O O Si O O O Si O Si Si Si Si Si O O O O O O O O O Si Si Si Si O Si O Si Hf O O O Hf Hf O O O O O O Hf Hf O O O O O O O O O O O O O O O Hf Hf O O Hf Hf O O Hf Hf O O O Hf O O Hf Hf Hf O Hf O O O O O Hf O O Hf Hf O Hf O O O O Hf Hf O O Hf Hf Ba O Mg O Mg Ba O O Mg O O Mg O Mg O Mg", "tags": "0001001101111000001110110011010100000101011001001011111111001111100000001122122121212221211112212222221121111222212211221121211222112111121211121111111111111111", "positions_angstrom": [[3.497, 2.172, 6.54], [4.709, 10.22, 8.867], [0.591, 2.062, 8.902], [7.378, 2.528, 9.586], [2.102, 1.363, 6.55], [1.678, 7.81, 5.443], [0.872, 2.338, 10.49], [4.846, 8.173, 13.607], [9.574, 1.588, 8.559], [8.618, 0.566, 10.845], [6.678, 3.927, 9.977], [8.696, 5.515, 11.873], [5.294, 3.897, 10.799], [1.025, 2.388, 5.885], [9.637, 4.157, 6.633], [4.038, 8.484, 6.095], [7.383, 0.137, 8.509], [5.687, 0.768, 6.7], [4.116, 9.178, 11.194], [4.251, 6.663, 13.816], [9.77, 6.235, 10.832], [10.448, 8.305, 9.175], [4.543, 1.046, 9.864], [7.744, 4.618, 10.96], [1.365, 6.654, 7.823], [8.922, 6.267, 8.254], [7.983, 7.937, 9.926], [2.423, 7.929, 10.096], [2.509, 8.99, 6.201], [5.545, 7.28, 10.595], [2.26, 10.498, 5.675], [3.005, 1.076, 10.32], [4.19, 7.248, 8.471], [8.236, 1.189, 9.377], [9.948, 6.637, 5.908], [6.011, 10.142, 7.842], [7.526, 5.428, 6.214], [4.16, 8.004, 10.021], [5.747, 3.474, 6.615], [1.492, 8.775, 13.241], [4.978, 2.168, 7.155], [6.973, 9.216, 11.89], [9.026, 4.712, 13.198], [4.911, 2.234, 8.798], [9.001, 5.64, 6.762], [7.75, 6.857, 12.313], [5.216, 6.1, 6.575], [1.629, 1.094, 8.099], [2.181, 1.969, 11.422], [0.963, 3.523, 8.262], [1.474, 7.67, 14.429], [9.33, 7.143, 9.529], [10.495, 1.548, 16.308], [4.625, 3.957, 12.286], [6.978, 7.76, 11.163], [4.374, 5.559, 12.605], [4.938, 6.087, 15.194], [3.143, 3.134, 12.079], [6.573, 4.87, 8.668], [2.074, 9.091, 7.753], [5.403, 1.023, 11.192], [6.452, 1.465, 16.963], [1.675, 0.819, 12.423], [5.59, 3.416, 13.45], [8.102, 10.44, 12.254], [6.244, 4.941, 7.061], [4.938, 7.596, 7.103], [1.471, 7.997, 8.748], [6.199, 8.6, 7.375], [1.042, 6.544, 6.224], [1.518, 5.007, 5.94], [0.704, 3.779, 6.66], [9.589, 6.839, 19.134], [6.124, 9.651, 18.248], [6.258, 6.494, 21.742], [9.758, 3.971, 21.552], [6.051, 1.083, 18.923], [8.008, 5.379, 22.034], [8.004, 9.258, 23.488], [4.371, 0.201, 19.983], [6.258, 3.97, 21.551], [6.379, 6.632, 18.14], [2.758, 6.493, 21.744], [0.861, 5.607, 19.798], [4.507, 5.38, 22.034], [1.006, 0.131, 22.02], [8.011, 6.819, 23.554], [7.028, 2.841, 19.12], [9.757, 1.25, 21.734], [2.61, 10.495, 17.972], [8.161, 7.952, 19.854], [9.277, 9.7, 13.069], [8.036, 0.562, 19.866], [4.505, 9.259, 23.492], [4.508, 6.818, 23.557], [2.504, 5.046, 17.734], [6.255, 9.222, 21.539], [4.506, 4.005, 23.503], [9.758, 6.496, 21.732], [4.506, 1.563, 23.549], [9.758, 9.225, 21.537], [6.258, 7.968, 23.125], [6.586, 5.978, 16.251], [4.246, 7.755, 19.432], [2.758, 9.22, 21.538], [6.306, 4.681, 19.321], [9.834, 1.421, 19.522], [1.001, 0.206, 19.962], [1.837, 8.378, 15.858], [1.006, 5.379, 22.033], [9.758, 7.967, 23.119], [1.008, 4.005, 23.505], [1.007, 1.562, 23.551], [10.234, 0.625, 17.689], [2.758, 7.968, 23.125], [2.757, 1.246, 21.733], [7.91, 7.087, 15.346], [5.25, 10.244, 12.787], [9.758, 2.712, 23.132], [6.257, 2.712, 23.131], [8.086, 5.384, 19.871], [0.885, 9.31, 17.379], [8.006, 4.005, 23.507], [9.825, 5.53, 17.451], [2.756, 3.969, 21.549], [0.684, 0.313, 15.514], [10.498, 7.007, 14.458], [4.506, 0.13, 22.019], [1.003, 6.818, 23.555], [6.257, 1.246, 21.736], [7.752, 2.933, 17.068], [2.805, 6.275, 19.256], [8.007, 1.563, 23.553], [2.751, 1.474, 19.377], [1.714, 7.96, 18.758], [4.469, 5.218, 19.94], [1.17, 2.718, 19.443], [1.006, 9.258, 23.491], [0.694, 4.161, 18.087], [8.007, 0.133, 22.019], [6.083, 4.26, 17.311], [9.81, 8.244, 17.74], [6.269, 8.203, 19.506], [2.757, 2.712, 23.129], [3.972, 3.088, 16.017], [9.099, 2.087, 15.684], [0.534, 10.417, 13.682], [7.12, 0.795, 13.187], [7.547, 3.378, 13.823], [4.447, 9.386, 16.198], [2.653, 6.602, 14.129], [4.354, 0.479, 14.266], [2.985, 9.195, 19.585], [7.794, 4.39, 15.557], [9.407, 2.975, 18.282], [9.409, 5.683, 15.434], [4.303, 2.299, 18.516], [8.838, 7.932, 13.899], [1.06, 2.793, 16.54], [2.256, 9.497, 11.655]]}, "structure_after_r2SCAN": {"cell_angstrom": [10.5, 10.5, 29.0], "elements": "O O Si O Si O O O O O Si Si O O O O O O O Si O O Si O O O O O Si O O O O Si O Si O Si O O Si O O O Si O O O Si O Si Si Si Si Si O O O O O O O O O Si Si Si Si O Si O Si Hf O O O Hf Hf O O O O O O Hf Hf O O O O O O O O O O O O O O O Hf Hf O O Hf Hf O O Hf Hf O O O Hf O O Hf Hf Hf O Hf O O O O O Hf O O Hf Hf O Hf O O O O Hf Hf O O Hf Hf Ba O Mg O Mg Ba O O Mg O O Mg O Mg O Mg", "tags": "0001001101111000001110110011010100000101011001001011111111001111100000001122122121212221211112212222221121111222212211221121211222112111121211121111111111111111", "positions_angstrom": [[3.497, 2.172, 6.54], [4.709, 10.22, 8.867], [0.591, 2.062, 8.902], [7.374, 2.521, 9.579], [2.102, 1.363, 6.55], [1.678, 7.81, 5.443], [0.825, 2.322, 10.486], [4.658, 8.112, 13.446], [9.574, 1.588, 8.559], [8.583, 0.544, 10.841], [6.673, 3.918, 9.974], [8.694, 5.479, 11.875], [5.286, 3.844, 10.776], [1.025, 2.388, 5.885], [9.637, 4.157, 6.633], [4.038, 8.484, 6.095], [7.383, 0.137, 8.509], [5.687, 0.768, 6.7], [4.057, 9.179, 11.128], [4.049, 6.604, 13.657], [9.766, 6.219, 10.828], [10.448, 8.305, 9.175], [4.519, 1.044, 9.848], [7.747, 4.626, 10.914], [1.365, 6.654, 7.823], [8.922, 6.267, 8.254], [7.978, 7.938, 9.926], [2.411, 7.858, 10.079], [2.509, 8.99, 6.201], [5.522, 7.253, 10.584], [2.26, 10.498, 5.675], [2.973, 1.09, 10.253], [4.19, 7.248, 8.471], [8.236, 1.189, 9.377], [9.948, 6.637, 5.908], [6.011, 10.142, 7.842], [7.526, 5.428, 6.214], [4.142, 7.964, 10.017], [5.747, 3.474, 6.615], [1.274, 8.67, 13.043], [4.978, 2.168, 7.155], [6.871, 9.189, 11.853], [9.031, 4.609, 13.147], [4.911, 2.234, 8.798], [9.001, 5.64, 6.762], [7.718, 6.815, 12.279], [5.216, 6.1, 6.575], [1.629, 1.094, 8.099], [2.143, 1.924, 11.383], [0.963, 3.523, 8.262], [1.234, 7.542, 14.212], [9.327, 7.136, 9.542], [10.084, 1.379, 16.026], [4.563, 3.891, 12.239], [6.958, 7.72, 11.147], [4.311, 5.492, 12.488], [4.624, 6.088, 15.087], [3.072, 3.1, 12.034], [6.573, 4.87, 8.668], [2.074, 9.091, 7.753], [5.341, 0.998, 11.193], [6.058, 1.138, 16.723], [1.642, 0.737, 12.339], [5.445, 3.284, 13.422], [7.992, 10.402, 12.213], [6.244, 4.941, 7.061], [4.938, 7.596, 7.103], [1.471, 7.997, 8.748], [6.199, 8.6, 7.375], [1.042, 6.544, 6.224], [1.518, 5.007, 5.94], [0.704, 3.779, 6.66], [9.417, 6.799, 18.704], [5.823, 9.335, 18.058], [5.858, 6.192, 21.424], [9.358, 3.67, 21.235], [5.71, 0.764, 18.709], [7.607, 5.077, 21.717], [7.603, 8.956, 23.17], [3.975, -0.093, 19.676], [5.858, 3.668, 21.233], [5.997, 6.316, 17.866], [2.357, 6.192, 21.426], [0.508, 5.302, 19.493], [4.107, 5.078, 21.716], [0.606, -0.17, 21.702], [7.61, 6.517, 23.237], [6.68, 2.541, 18.838], [9.356, 0.949, 21.416], [2.238, 10.272, 17.697], [7.831, 7.705, 19.426], [9.115, 9.625, 13.04], [7.674, 0.312, 19.569], [4.105, 8.957, 23.174], [4.107, 6.517, 23.24], [2.124, 4.832, 17.41], [5.854, 8.92, 21.221], [4.105, 3.703, 23.186], [9.357, 6.195, 21.415], [4.105, 1.262, 23.231], [9.357, 8.923, 21.219], [5.858, 7.667, 22.807], [6.312, 5.692, 16.003], [3.748, 7.565, 18.828], [2.357, 8.918, 21.22], [5.922, 4.377, 19.045], [9.454, 1.261, 19.256], [0.588, -0.034, 19.638], [1.567, 8.221, 15.658], [0.606, 5.078, 21.715], [9.357, 7.665, 22.802], [0.608, 3.704, 23.187], [0.606, 1.261, 23.233], [9.802, 0.471, 17.402], [2.357, 7.666, 22.807], [2.356, 0.944, 21.415], [7.622, 6.842, 15.147], [5.124, 10.188, 12.754], [9.357, 2.411, 22.814], [5.856, 2.41, 22.813], [7.642, 5.108, 19.596], [0.486, 9.206, 17.085], [7.606, 3.703, 23.189], [9.532, 5.401, 17.151], [2.355, 3.668, 21.231], [0.35, 0.132, 15.307], [10.268, 6.88, 14.247], [4.105, -0.172, 21.701], [0.602, 6.516, 23.237], [5.856, 0.945, 21.418], [7.34, 2.636, 16.818], [2.428, 6.024, 18.934], [7.606, 1.261, 23.235], [2.39, 1.246, 19.135], [1.023, 7.715, 18.612], [4.078, 5.03, 19.63], [0.792, 2.47, 19.109], [0.605, 8.956, 23.173], [0.311, 3.967, 17.798], [7.606, -0.169, 21.701], [5.72, 3.951, 17.011], [9.393, 8.131, 17.229], [5.924, 7.831, 19.242], [2.357, 2.41, 22.811], [3.671, 2.685, 15.76], [8.68, 1.811, 15.326], [0.395, 10.325, 13.48], [7.041, 0.819, 13.124], [7.412, 2.883, 13.781], [4.142, 9.03, 16.126], [2.433, 6.524, 13.828], [4.152, 0.366, 14.193], [2.483, 8.935, 19.28], [7.532, 4.126, 15.353], [9.026, 2.794, 17.958], [9.144, 5.43, 15.097], [3.958, 2.077, 18.331], [8.639, 7.912, 13.956], [0.62, 2.633, 16.199], [2.187, 9.414, 11.578]]}, "run_times": ["melt and quench of 2 cells with the learned potential PET-MAD, 64 runs (160 atoms): 1,922 to 4,741 s each on 4 vCPUs (AMD EPYC, Intel Xeon).", "r²SCAN relaxation, 128 runs (160 atoms): 96 to 1,049 s each on 16 vCPUs (AMD EPYC, Intel Xeon).", "HSE06 single point, 4 runs (160 atoms): 416 to 700 s each on 16 vCPUs (AMD EPYC, Intel Xeon)."]}